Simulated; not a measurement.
{"material": "amorphous SiO₂/largely crystalline HfO₂ with an oxide layer of Eu", "family": "dipole layers between amorphous silica and largely crystalline hafnia", "design": {"dopant": "Eu", "codopant": null, "share": 50}, "added_cations_1e14_per_cm2": {"Eu": 7.26}, "method": "Learned potentials made this structure. NEP89 quenched the two films, and PET-MAD relaxed them, and then, with every mass set to 25 u, melted the middle of the stack at 5000 K, held it at 3200 K for 4.5 ps, cooled it to 1400 K in 9 ps and then to 100 K, and relaxed it. r²SCAN in VASP at 420 eV (PAW, Γ point, dipole correction) then relaxed it for up to 12 steps, towards 0.12 eV/Å. Atoms tagged 0 stayed where the potentials put them, and those tagged 2 moved as one body. A threshold shift is the vacuum step of a blank, which is the same stack with a layer of HfO₂, less this stack's. The learned potential is poor for open 4f shells, so it melted Y in place of Eu, and only the DFT relaxation tells the two apart. There Eu is trivalent, with its 4f electrons held in the core, so their levels are left out of the gap. Our DFT code has no PAW file of Eu, Gd or Yb with 4f in the core, so VASP calculated these cells. The undoped ones are our DFT code's.", "check_against_measurements": "This method missed its check: for six elements, differences between mean shifts were 0.32 V off, where 0.25 was allowed and predicting no change gives 0.44. That supports a large change's direction, and not its size. The other quantities are unchecked. No measured shift was compared for Eu.", "limits": "There is no silicon channel, gate metal or fixed charge, and the layer was put at the interface by hand. The potentials have no explicit long-range electrostatics. PET-MAD's energies favour large dipoles more than r²SCAN's do, so it probably exaggerates differences between layers. The slab's free faces can set its gap. The melt's height is fixed by an assumed volume for each oxide, which the added thickness mostly repeats.", "note": "This is one small glass. Its step scatters from glass to glass by 0.6 to 1.2 V, depending on the layer, so only the mean of many is a prediction. A state's shares are of its weight inside VASP's PAW spheres, and another division would give other shares.", "zero_of_the_shifts": "The blank only adds HfO₂ to HfO₂, which should shift nothing, yet its vacuum step lies 0.26 ± 0.05 V from that of the stack with no layer, for an unknown cause. So the zero of these shifts is unsure by about that much, and those from the blank were mostly more negative than the measured ones.", "threshold_shift_of_all_cells_V": {"mean": -0.406, "standard_error": 0.071, "cells": 128, "mean_from_the_stack_with_no_layer": -0.141}, "r2SCAN": {"vacuum_step_hafnia_less_silica_eV": -0.041, "slab_gap_eV": 4.106, "highest_filled_state_shares": {"O": 0.94, "Si": 0.0, "Hf": 0.06, "Eu": 0.0}, "lowest_empty_state_shares": {"O": 0.5, "Si": 0.32, "Hf": 0.02, "Eu": 0.16}, "threshold_shift_V": -1.636, "largest_force_left_eV_per_angstrom": 0.299, "dopants": {"Eu": {"effective_coordination_number": 5.04, "oxygen_bond_angstrom": 2.293, "share_of_its_oxygens_on_Si": 0.43, "share_of_its_oxygens_on_Hf": 0.57}}, "Si_O_Si_bridges": 42, "oxygens_on_one_Si": 12, "O_O_bonds": 0}, "structure_from_the_learned_potentials": {"cell_angstrom": [10.5, 10.5, 29.0], "elements": "O O O O Si O O Si Si Si O O Si O O O O Si Si O O O O O Si Si O Si O O O O O Si Si Si O Si Si Si Si O O O O O O Si O O O O O O O O O O Si Si Si O O Si O O Si O O O Si O O O Hf O O Hf O O O Hf O O Hf O Hf Hf O O O O Hf Hf Hf O O O Hf Hf O O O O O O O Hf Hf Hf Hf O O Hf Hf O O O O Hf O O Hf Hf O Hf O Hf O O O Hf O O O O O O Hf O O O O O Eu O Eu O Eu O O Eu O Eu O Eu O O O Eu O O O Eu", "tags": "01001011111001110110111010011010100000000111001001101010000100000110111021211212122221222112111221122222221111111222111112112112121212122222121111111111111111111111", "positions_angstrom": [[6.782, 2.084, 7.257], [7.941, 8.579, 10.266], [2.41, 1.189, 8.054], [6.141, 0.869, 5.017], [3.818, 8.532, 13.238], [6.708, 7.78, 6.286], [0.676, 4.666, 13.39], [7.916, 2.037, 10.286], [9.563, 4.778, 9.371], [7.086, 8.728, 11.607], [2.531, 3.468, 12.116], [4.824, 8.987, 5.138], [7.979, 6.825, 6.704], [4.566, 1.762, 11.662], [4.656, 6.028, 9.85], [10.414, 7.572, 10.192], [10.348, 5.186, 7.939], [2.744, 0.339, 9.373], [8.921, 7.463, 9.599], [9.706, 1.882, 7.66], [2.518, 8.321, 14.158], [3.64, 9.829, 12.214], [8.474, 5.899, 9.865], [5.014, 4.557, 7.454], [4.688, 0.171, 11.303], [10.426, 5.354, 6.324], [1.465, 5.712, 5.872], [1.536, 3.245, 13.444], [2.071, 9.392, 9.138], [2.702, 5.34, 8.15], [0.146, 4.709, 10.599], [10.083, 3.88, 5.767], [7.706, 2.316, 11.837], [9.359, 0.531, 8.494], [7.016, 2.098, 5.644], [4.957, 0.007, 5.745], [5.346, 5.989, 5.196], [6.513, 0.741, 8.114], [1.21, 9.049, 7.778], [5.143, 7.518, 5.805], [9.977, 2.309, 6.113], [6.131, 7.43, 11.625], [8.092, 8.926, 12.843], [0.292, 2.172, 13.216], [9.336, 6.486, 5.828], [7.905, 10.429, 8.133], [4.294, 10.471, 9.748], [2.366, 6.455, 7.022], [0.948, 1.643, 5.778], [6.183, 10.118, 11.669], [6.537, 1.463, 9.601], [7.331, 5.355, 6.893], [5.164, 8.841, 14.037], [8.602, 1.874, 5.304], [2.312, 1.43, 10.504], [1.222, 7.476, 7.568], [6.362, 3.542, 5.244], [3.753, 7.246, 6.668], [2.174, 0.802, 6.458], [4.921, 6.375, 11.442], [5.979, 4.816, 6.174], [10.334, 9.829, 8.053], [5.356, 10.391, 7.343], [4.13, 4.898, 8.77], [1.809, 9.721, 6.43], [3.632, 7.184, 12.143], [3.326, 2.639, 10.987], [3.577, 0.885, 5.638], [9.182, 0.983, 10.043], [3.841, 3.575, 9.743], [9.2, 8.246, 13.823], [8.545, 7.534, 8.023], [7.647, 5.668, 22.156], [0.731, 6.616, 15.672], [2.395, 6.787, 22.453], [2.334, 6.913, 20.34], [2.645, 4.711, 16.851], [9.397, 1.535, 22.454], [7.332, 7.529, 17.942], [7.645, 8.194, 21.964], [10.479, 4.284, 18.668], [4.145, 4.203, 23.553], [4.137, 2.946, 21.97], [5.895, 8.159, 23.916], [2.395, 1.538, 22.454], [9.75, 3.148, 15.935], [5.897, 6.785, 22.448], [4.144, 9.452, 23.551], [2.398, 5.353, 23.983], [0.709, 1.43, 18.388], [9.575, 1.862, 20.324], [0.642, 8.193, 21.967], [7.756, 8.119, 19.794], [2.541, 0.356, 18.44], [4.195, 3.069, 19.806], [5.898, 5.351, 23.976], [0.643, 2.944, 21.972], [5.656, 1.697, 20.211], [5.912, 0.798, 18.362], [5.896, 1.536, 22.453], [9.396, 2.908, 23.924], [2.393, 8.16, 23.922], [5.895, 0.1, 23.979], [2.396, 0.102, 23.98], [4.145, 0.421, 22.161], [7.645, 2.943, 21.969], [7.964, 5.058, 16.855], [1.271, 8.436, 15.684], [8.911, 3.589, 17.612], [0.814, 2.895, 19.867], [3.994, 8.149, 19.8], [3.907, 6.876, 18.235], [4.493, 9.868, 18.849], [0.645, 9.449, 23.551], [7.646, 9.448, 23.55], [9.396, 0.098, 23.981], [5.33, 5.043, 15.48], [2.153, 9.408, 19.744], [5.874, 7.357, 20.266], [9.265, 0.564, 18.8], [9.349, 6.935, 20.29], [7.646, 0.419, 22.162], [2.156, 5.754, 18.341], [6.138, 4.277, 13.871], [9.395, 8.157, 23.919], [0.581, 8.083, 19.864], [2.458, 4.228, 19.713], [7.647, 4.202, 23.549], [7.822, 1.936, 18.069], [9.394, 5.351, 23.978], [3.988, 1.854, 17.981], [0.646, 4.2, 23.556], [2.515, 1.7, 20.262], [5.894, 2.911, 23.921], [2.067, 9.976, 16.749], [0.646, 0.417, 22.161], [0.648, 5.666, 22.162], [2.394, 2.91, 23.926], [9.397, 6.784, 22.449], [4.137, 8.196, 21.967], [9.569, 9.419, 19.858], [4.144, 5.67, 22.162], [10.369, 9.271, 14.413], [0.968, 7.402, 18.056], [5.903, 5.884, 17.463], [5.244, 4.173, 18.558], [9.414, 3.604, 12.214], [8.099, 0.356, 14.784], [7.729, 9.218, 16.509], [7.374, 9.981, 18.854], [2.386, 2.775, 14.698], [6.1, 0.436, 14.247], [8.431, 7.615, 15.106], [0.964, 6.455, 11.733], [8.084, 4.541, 13.67], [3.92, 3.269, 16.113], [8.629, 3.429, 9.668], [5.226, 5.039, 12.274], [9.592, 10.225, 16.986], [9.568, 5.504, 15.099], [5.489, 2.531, 14.451], [9.914, 7.003, 13.075], [5.969, 0.142, 16.45], [10.026, 1.053, 15.151]]}, "structure_after_r2SCAN": {"cell_angstrom": [10.5, 10.5, 29.0], "elements": "O O O O Si O O Si Si Si O O Si O O O O Si Si O O O O O Si Si O Si O O O O O Si Si Si O Si Si Si Si O O O O O O Si O O O O O O O O O O Si Si Si O O Si O O Si O O O Si O O O Hf O O Hf O O O Hf O O Hf O Hf Hf O O O O Hf Hf Hf O O O Hf Hf O O O O O O O Hf Hf Hf Hf O O Hf Hf O O O O Hf O O Hf Hf O Hf O Hf O O O Hf O O O O O O Hf O O O O O Eu O Eu O Eu O O Eu O Eu O Eu O O O Eu O O O Eu", "tags": "01001011111001110110111010011010100000000111001001101010000100000110111021211212122221222112111221122222221111111222111112112112121212122222121111111111111111111111", "positions_angstrom": [[6.782, 2.084, 7.257], [8.239, 8.64, 10.271], [2.41, 1.189, 8.054], [6.141, 0.869, 5.017], [4.16, 8.571, 13.269], [6.708, 7.78, 6.286], [0.876, 4.644, 13.287], [7.878, 2.058, 10.286], [9.588, 4.756, 9.377], [7.293, 8.763, 11.556], [2.803, 3.526, 12.119], [4.824, 8.987, 5.138], [7.979, 6.825, 6.704], [4.709, 1.741, 11.588], [4.657, 6.089, 9.782], [10.606, 7.479, 10.016], [10.348, 5.186, 7.939], [2.776, 0.347, 9.379], [9.068, 7.447, 9.56], [9.706, 1.882, 7.66], [2.99, 8.37, 14.335], [3.82, 9.827, 12.227], [8.56, 5.915, 9.881], [5.014, 4.557, 7.454], [4.816, 0.146, 11.256], [10.426, 5.354, 6.324], [1.465, 5.712, 5.872], [1.805, 3.284, 13.43], [2.087, 9.409, 9.128], [2.702, 5.34, 8.15], [0.238, 4.599, 10.523], [10.083, 3.88, 5.767], [7.68, 2.262, 11.86], [9.359, 0.531, 8.494], [7.016, 2.098, 5.644], [4.957, 0.007, 5.745], [5.346, 5.989, 5.196], [6.513, 0.741, 8.114], [1.21, 9.049, 7.778], [5.143, 7.518, 5.805], [9.977, 2.309, 6.113], [6.376, 7.439, 11.448], [8.3, 9.078, 12.796], [0.702, 2.092, 13.16], [9.336, 6.486, 5.828], [7.905, 10.429, 8.133], [4.325, 10.454, 9.719], [2.366, 6.455, 7.022], [0.948, 1.643, 5.778], [6.349, 10.119, 11.48], [6.521, 1.491, 9.577], [7.331, 5.355, 6.893], [5.611, 8.91, 13.848], [8.602, 1.874, 5.304], [2.394, 1.46, 10.51], [1.222, 7.476, 7.568], [6.362, 3.542, 5.244], [3.753, 7.246, 6.668], [2.174, 0.802, 6.458], [5.115, 6.431, 11.341], [5.979, 4.816, 6.174], [10.334, 9.829, 8.053], [5.356, 10.391, 7.343], [4.13, 4.898, 8.77], [1.809, 9.721, 6.43], [3.913, 7.232, 12.16], [3.472, 2.63, 10.968], [3.577, 0.885, 5.638], [9.171, 1.021, 10.039], [3.912, 3.565, 9.703], [9.49, 8.348, 13.7], [8.545, 7.534, 8.023], [7.95, 5.937, 21.865], [1.058, 6.639, 15.53], [2.698, 7.056, 22.161], [2.59, 7.16, 20.043], [3.234, 5.064, 16.587], [9.7, 1.804, 22.162], [7.654, 7.704, 17.732], [7.948, 8.463, 21.672], [10.875, 4.573, 18.384], [4.448, 4.472, 23.261], [4.44, 3.216, 21.678], [6.198, 8.428, 23.624], [2.698, 1.807, 22.163], [10.049, 3.3, 15.859], [6.2, 7.054, 22.156], [4.447, 9.721, 23.259], [2.701, 5.622, 23.691], [0.959, 1.698, 18.106], [9.867, 2.201, 20.019], [0.945, 8.462, 21.675], [8.049, 8.325, 19.555], [2.807, 0.595, 18.177], [4.509, 3.278, 19.54], [6.201, 5.62, 23.685], [0.946, 3.213, 21.68], [5.958, 1.917, 19.952], [6.208, 0.987, 18.118], [6.199, 1.805, 22.161], [9.699, 3.177, 23.633], [2.696, 8.429, 23.631], [6.198, 0.369, 23.688], [2.699, 0.371, 23.689], [4.448, 0.69, 21.869], [7.948, 3.213, 21.677], [8.266, 5.186, 16.75], [1.559, 8.473, 15.69], [9.211, 3.753, 17.523], [1.146, 3.166, 19.591], [4.276, 8.396, 19.532], [4.172, 7.146, 17.997], [4.751, 10.084, 18.552], [0.948, 9.718, 23.26], [7.949, 9.717, 23.258], [9.699, 0.367, 23.689], [5.777, 5.183, 15.14], [2.431, 9.664, 19.468], [6.155, 7.593, 20.004], [9.52, 0.756, 18.655], [9.682, 7.168, 20.002], [7.949, 0.688, 21.871], [2.436, 5.968, 18.017], [6.478, 4.32, 13.568], [9.698, 8.426, 23.627], [0.871, 8.341, 19.603], [2.806, 4.462, 19.369], [7.95, 4.471, 23.258], [8.108, 2.073, 17.842], [9.698, 5.62, 23.687], [4.282, 2.041, 17.777], [0.949, 4.469, 23.264], [2.799, 1.95, 19.974], [6.197, 3.18, 23.629], [2.186, 10.354, 16.456], [0.949, 0.686, 21.87], [0.951, 5.935, 21.871], [2.697, 3.18, 23.634], [9.7, 7.054, 22.158], [4.44, 8.465, 21.675], [9.848, 9.662, 19.749], [4.448, 5.939, 21.87], [10.692, 9.274, 14.358], [1.358, 7.772, 17.738], [6.134, 6.112, 17.184], [5.596, 4.303, 18.269], [9.692, 3.329, 12.149], [8.659, 0.611, 14.675], [8.042, 9.398, 16.293], [7.641, 10.173, 18.677], [2.565, 2.862, 14.756], [6.686, 0.638, 13.908], [8.692, 7.673, 14.941], [1.199, 6.389, 11.611], [8.414, 4.546, 13.428], [4.37, 3.397, 15.91], [8.592, 3.44, 9.673], [5.468, 5.038, 12.033], [9.94, 10.243, 16.978], [9.803, 5.559, 14.964], [5.794, 2.632, 14.211], [10.153, 7.128, 12.874], [6.309, 0.402, 16.208], [10.722, 1.157, 15.307]]}, "run_times": ["melt and quench of 2 cells with the learned potential PET-MAD, 64 runs (164 atoms): 2,331 to 5,099 s each on 4 vCPUs (AMD EPYC, Intel Xeon).", "r²SCAN relaxation in VASP, 128 runs (164 atoms): 930 to 4,250 s each on 16 vCPUs (AMD EPYC, Intel Xeon).", "HSE06 single point in VASP, 4 runs (164 atoms): 1,273 to 1,551 s each on 16 vCPUs (AMD EPYC)."]}